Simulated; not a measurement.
{"formula": "Hf2MoRu", "space_group": "P4/mmm", "property": "plasma frequency and Fermi velocity", "method": {"name": "r²SCAN", "program": "The DFT code and BoltzTraP2 26.3.1", "known_error": "In our tests on 28 metals, its plasma frequencies missed the measured ones by 13% in the median and were mostly too high, most of all in the magnets Fe and FeSn, at 1.7 and 2.6 times the measured."}, "notes": ["BoltzTraP2 interpolated the bands from 256 irreducible k-points. The sums over the Fermi surface are at 300 K, without spin–orbit coupling. The plasma frequency is Drude's, unscreened. All electrons are taken to have one mean free path λ, which isn't calculated. Correlations that make electrons heavier are left out."], "structure": {"cell": {"a": 3.249, "c": 6.626}, "sites": [["Hf", "2g", 0, 0, 0.2557], ["Mo", "1c", 0.5, 0.5, 0], ["Ru", "1d", 0.5, 0.5, 0.5]], "relaxed_in": "r²SCAN", "starting_structure": "a calculated one from the Alexandria database"}, "values": {"plasma_frequency_eV": 6.37, "rms_fermi_velocity_1e5_m_per_s": 6.15, "resistivity_times_mean_free_path_1e-16_ohm_m2": 7.74, "lowest_plasma_frequency_eV": 6.03, "highest_plasma_frequency_eV": 6.54, "resistivity_times_mean_free_path_along_best_axis_1e-16_ohm_m2": 7.15, "resistivity_times_mean_free_path_along_worst_axis_1e-16_ohm_m2": 9.26}, "ground_state": {"method": "r²SCAN", "program": "dft", "energy_above_hull_meV_per_atom": 86, "magnetic_order": "none"}, "notes_on_the_results": {"notes": ["The plasma frequency is 6.54 eV in the ab plane and 6.03 along c, with a root mean square of 6.37. On their own k-mesh, these sums have 0.72 states per eV and atom at the Fermi level.", "The resistivity times λ is 7.15 × 10⁻¹⁶ Ω m² in the ab plane and 9.26 along c, with a harmonic mean of 7.74."]}, "run_times": {"this_property": ["r²SCAN single point with band energies, 3 runs (4 atoms, 576 k-points): from 6 s (bands at 108 k-points) to 13 s (bands at 256 k-points) on 4 vCPUs (AMD EPYC), summing to 29 s.", "BoltzTraP2, band interpolation and Boltzmann transport, 2 runs (4 atoms, 4 bands): 9 s (256 irreducible k-points) and 10 s (108 irreducible k-points) on 4 vCPUs (AMD EPYC).", "Together these used 3.2 vCPU-minutes."]}}